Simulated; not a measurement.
{"property": "capture of carriers at a defect's level", "host": "β-Ga₂O₃", "formula": "Ga2O3", "space_group": "C2/m", "defect": "Be on a site of Ga next to Zn on a site of Ga", "symbol": "Be_Ga–Zn_Ga", "level": "(0/-1)", "lies_on": "site 1 of Ga's 2 kinds (4 O at a mean 1.84 Å in the crystal) and site 2 of Ga's 2 kinds (6 O at a mean 2.00 Å in the crystal)", "series": ["Capture at the levels of Be_Ga–Zn_Ga in β-Ga₂O₃", "Capture at the (0/-1) level of Be_Ga in β-Ga₂O₃, alone and with a neighbouring defect", "Capture at the (0/-1) level of Zn_Ga in β-Ga₂O₃, alone and with a neighbouring defect"], "method": "Every value is calculated by DFT, and not measured, in our plane-wave PAW DFT code. Each is under its method's name: the screened hybrid HSE06; DD-r²SCAN, which is r²SCAN with a share of 1/ε∞ = 0.265 of unscreened exact exchange; the middle-range hybrid HISS; or plain r²SCAN, whose gap is too narrow. The cell has 170 sites, on r²SCAN's lattice, with one mean-value k-point and smooth cutoffs centred on 510 eV (HSE06 and HISS) and 540 eV (DD-r²SCAN and r²SCAN). Each charge's start came from a search of many sites, shapes and spins in r²SCAN and HSE06, on an earlier build. HSE06 relaxed those starts. To find two states that a downhill path joins, one charge's structure is then given the other charge and relaxed. Each method relaxed both states at those spins, and followed each along the line through the minima, with closed shells kept unpolarised. Lower electronic states were searched for at both minima's structures, and not at the other points. The points take a looser SCF tolerance than the default, which moved a test's energy by under 0.2 meV. Where the carrier leaves its orbital on the defect, the difference of the two curves is extended as a straight line. Levels have Kumagai and Oba's correction (Phys. Rev. B 89, 195205), and count from that method's own band edges. The ions beyond the cell are added, as a second vibration that a point charge displaces, to the relaxation energies, Huang–Rhys factors, light, barriers and cross-sections. Cross-sections follow Alkauskas, Yan and Van de Walle (Phys. Rev. B 90, 075202), on each method's anharmonic curves. All take HSE06's electron–phonon coupling with the bands within 26 meV of the edge, uncorrected for the cell's charge, and a point charge's Sommerfeld factor at HSE06's harmonic mean mass. That analysis is by our own code. There is no spin–orbit coupling, dispersion term, vibrational entropy or narrowing of the gap by vibrations.", "lab_check": {"result": "This kind missed most of the marks that were set before it was compared with measurements. Only its levels passed. The figures are HSE06's, mostly for Si, Ge and GaN, and no gate oxide or silicon nitride was checked.", "levels": "Passed in HSE06 and DD-r²SCAN, and missed in the other two. 55 of 57 were found, and missed by 0.13 eV on average (10% of the gap), and by up to 0.67. DD-r²SCAN's missed by 0.13, HISS's by 0.18 and r²SCAN's by 0.28. Differences within a host missed by 0.14 eV, which is 90% of their mean size, though those over 0.2 eV had the right sign in 93% of pairs. The only three in oxides (Ga₂O₃ and ZnO) were all about 0.4 eV too shallow (34 to 71% of their depth). HSE06's gaps of GaN and AlN are 8% too narrow, and the other hybrids' 5 to 16% too wide. Oxides' gaps may be further off.", "relaxation_energies": "Missed. 20 were too large by 0.17 eV on average (53% of the measured mean), as an offset and not a factor, and the other hybrids' were larger still. In GaN about 0.07 eV of that comes from how the measured ones are defined. Changes within a host were good to 28%, and those over 0.1 eV had the right sign in 96% of pairs. Ten phonon energies were 37% too low, largely as they leave out the ions beyond the cell.", "light": "Missed. All 16 energies were too low, by 0.45 eV on average (17%; DD-r²SCAN's missed by 12% and HISS's by 11%) and by up to 1.3 in ZnO, though changes over 0.2 eV within a host all had the right sign. Ten widths in GaN were within 11% on average, but their order was unreliable.", "cross_sections": "Missed badly. 30 of 44 got a value. The 16 that release under three times their relaxation energy were off by a median factor of 10, and by up to 10⁵. The other 14 were off by a median factor of about 6,000, and by up to 10¹⁰ or more, nearly all too low, as were all 7 at attractive centres.", "barriers": "Missed. The cross-sections' own had a value for only 11, which missed by 0.02 eV on average, or as much as their size. Of the 16 classical barriers on the curves, 8 were under 0.1 eV, and the rest were 0.12 to 2.3 eV. So a high barrier or a small cross-section here doesn't show that the real capture is slow."}, "known_error": "A random sample, of 69 levels of 25 defects, was repeated in HSE06 in a cell about twice as large, at one k-point. In gaps over 2 eV the levels moved by 0.3% of the gap on average, the relaxation energies by 1.5% of their mean and the barriers by 5% of theirs. In narrower gaps those were 1.3%, 7% and 27%, the last mostly in a few cases. Cross-sections typically moved under twofold, but at worst by over 10⁵ (in Ge). By the later, fuller set of those repeats, about one in nine distances between the minima, and one in seven Huang–Rhys factors, moved by 10% or more. Searching 26 crossings in all coordinates changed their barriers by about 20% of their mean, and lowered 5 by over 0.1 eV. In a small cell, VASP's HSE06 repeated 172 sums of the two relaxation energies to 0.3% of their mean in the wider gaps, and to 0.5% in the narrower. In one more it ended in another electronic state, and was 55% higher. A barrier that rests on an extended curve is rough. Searching 61 defects again, with three times the random moves, found a lower state at 7 of their 183 stable charges (4%).", "definitions": "Q is the mass-weighted distance along the straight line from the higher charge's minimum (x = 0) to the lower's (x = 1). A charge's relaxation energy is its energy at the other's structure above its own minimum. Its phonon energy is from the cell's curvature along Q about that minimum, and its Huang–Rhys factor counts the phonons in its relaxation. A barrier on the curves is the least classical energy at which the two states meet, with the carrier at its band's edge. Tunnelling or a crossing off the line can make a real activation energy far lower, and a repulsive centre's field adds to it. Marcus's is (released − λ)²/4λ, for the mean relaxation energy λ, where the two are within twofold. A capture is inverted if it releases more than the final charge's relaxation energy. Light's energies are vertical ones, between the level and that band's edge. They're given where they lie in the gap and both charges keep the carrier on the defect, and don't show that it glows. A width is at half height, for a Gaussian. It takes one vibration along the line for all those in the cell, and so is narrower than they would give wherever soft and stiff ones both take part. A cross-section is for direct capture by many phonons alone, into one final structure, and is the coefficient over √(3kT/m), with the density-of-states mass. It leaves out capture through excited or hydrogen-like states, other vibrations, Auger capture and light, so a real one can be far larger. The carrier is taken to be in its band, though many oxides trap holes by themselves. A host's atom between the sites, with an empty site beside it, has sometimes just swung aside by about 1 Å, with its bonds whole. A small v is a vacancy.", "notes_with_values_in_HSE06_unless_they_name_another_method": ["In this host HSE06 traps a hole with no defect, about 0.24 eV from its band's edge. So a defect binds one only by as much as its level is deeper than that.", "Some of these results are doubtful; see the notes after them."], "band_gap_eV": {"HSE06": 4.21, "DD-r²SCAN": 5.54, "HISS": 5.39, "r²SCAN": 3.02}, "level_above_valence_band_eV": {"HSE06": 1.42, "DD-r²SCAN": 1.84, "HISS": 1.93, "r²SCAN": 0.32}, "distance_between_the_minima_u½Å": {"HSE06": 5.12, "DD-r²SCAN": 5.19, "HISS": 5.27, "r²SCAN": 5.1}, "longest_move_of_an_atom_Å": {"HSE06": 0.6, "DD-r²SCAN": 0.6, "HISS": 0.61, "r²SCAN": 0.61}, "part_of_each_relaxation_energy_from_ions_beyond_the_cell_eV": 0.3, "states": [{"charge": 0, "net_spin_μB": 0, "structure_in_HSE06": "One Be lies 0.37 Å from a 4-fold site of Ga, with 4 O at 1.57 to 1.66 Å. One Zn lies on a 6-fold site of Ga, with 5 O at 1.95 to 2.13 Å. Those two atoms are 3.65 Å apart. Of the host's other atoms, these have drawn together: O–O from 2.95 to 1.48 Å. Of the host's other atoms, these have drawn apart: O–Ga from 1.94 to 2.60 Å.", "relaxation_is_a_rough_one_from_an_extended_curve_in": "r²SCAN", "relaxation_energy_eV": {"HSE06": 2.33, "DD-r²SCAN": 2.78, "HISS": 3.2, "r²SCAN": 0.92}, "phonon_energy_meV": {"HSE06": 76, "DD-r²SCAN": 77, "HISS": 82, "r²SCAN": 66}, "Huang_Rhys_factor": {"HSE06": 31.0, "DD-r²SCAN": 36.0, "HISS": 39.0, "r²SCAN": 13.0}}, {"charge": -1, "net_spin_μB": 1, "structure_in_HSE06": "One Be lies on a 4-fold site of Ga, with 4 O at 1.62 to 1.81 Å. One Zn lies on a 6-fold site of Ga, with 6 O at 1.99 to 2.19 Å. Those two atoms are 3.51 Å apart.", "relaxation_is_a_rough_one_from_an_extended_curve_in": "HSE06, DD-r²SCAN, HISS and r²SCAN", "relaxation_energy_eV": {"HSE06": 4.59, "DD-r²SCAN": 4.95, "HISS": 5.34, "r²SCAN": 4.18}, "phonon_energy_meV": {"HSE06": 41, "DD-r²SCAN": 43, "HISS": 44, "r²SCAN": 37}, "Huang_Rhys_factor": {"HSE06": 110.0, "DD-r²SCAN": 110.0, "HISS": 120.0, "r²SCAN": 110.0}}], "electron_capture": {"reaction": "Be_Ga–Zn_Ga(0) + e⁻ → Be_Ga–Zn_Ga(-1)", "centre": "neutral", "energy_released_eV": {"HSE06": 2.79, "DD-r²SCAN": 3.7, "HISS": 3.46, "r²SCAN": 2.7}, "barrier_rests_on_an_extended_curve_in": "HSE06, DD-r²SCAN, HISS and r²SCAN", "barrier_on_the_curves_eV": {"HSE06": "0.1 to 0.3, by where the extension begins", "DD-r²SCAN": "0.0 to 0.1, by where the extension begins", "HISS": "0.1 to 0.2, by where the extension begins", "r²SCAN": "0.1 to 0.2, by where the extension begins"}, "Marcus's_barrier_eV": {"HSE06": 0.03, "DD-r²SCAN": 0.0, "HISS": 0.04}, "no_cross_section": "No usable electron–phonon coupling was obtained."}, "hole_capture": {"reaction": "Be_Ga–Zn_Ga(-1) + h⁺ → Be_Ga–Zn_Ga(0)", "centre": "attractive", "energy_released_eV": {"HSE06": 1.42, "DD-r²SCAN": 1.84, "HISS": 1.93, "r²SCAN": 0.32}, "barrier_rests_on_an_extended_curve_in": "DD-r²SCAN and r²SCAN", "Marcus's_barrier_eV": {"HSE06": 0.3, "DD-r²SCAN": 0.27, "HISS": 0.32}, "no_cross_section": "No usable electron–phonon coupling was obtained."}, "agreement_between_methods": {"the_level_lies": {"in the gap's lower half": "HSE06, DD-r²SCAN, HISS and r²SCAN"}, "the_electron's_capture_is": {"not inverted": "HSE06, DD-r²SCAN, HISS and r²SCAN"}, "the_hole's_capture_is": {"not inverted": "HSE06, DD-r²SCAN, HISS and r²SCAN"}, "range_of_λ_among_the_hybrids_as_percent_of_its_mean": 21}, "atoms_in_HSE06": {"orbital_that_takes_the_carrier": "By Löwdin's projections at x = 0.4 and one k-point, which can make like atoms differ, it has 51% on O3 (mostly p) and 36% on O4 (mostly p), and 1% on the half of the atoms that is furthest from the defect.", "bonds_and_near_distances_that_change_most_Å_from_0_to_-1": ["O3–O4 1.485 → 2.603", "O3–Zn1 2.863 → 2.189", "O4–Ga1 2.600 → 1.926", "O3–Be1 1.655 → 1.807", "Ga1–O10 1.909 → 2.050", "O7–Zn1 2.064 → 2.178"], "columns": "atom | place at x = 0, in Å from the defect's middle | move to x = 1, in Å | moments at x = 0 and 1, in μB | Bader charges likewise", "nearest_atoms": ["Be1 | -0.02 0.73 1.67 | 0.15 0.20 -0.09 | 0.00 0.01 | 1.75 1.76", "Zn1 | 0.02 -0.73 -1.67 | -0.06 0.09 0.13 | 0.00 0.01 | 1.39 1.40", "O1 | 0.95 -0.51 1.70 | 0.04 0.07 -0.06 | 0.00 0.02 | -1.46 -1.44", "O2 | -1.24 0.86 2.67 | 0.05 0.05 -0.06 | 0.00 0.00 | -1.47 -1.46", "O3 | -0.08 1.45 0.18 | -0.25 -0.42 -0.34 | 0.00 0.86 | -0.76 -0.83", "O4 | 0.67 2.18 1.24 | 0.35 0.11 0.44 | 0.00 0.02 | -0.82 -1.43", "O5 | 1.91 -0.60 -1.20 | 0.01 0.00 -0.02 | 0.00 0.01 | -1.32 -1.33", "O6 | -0.44 -2.20 -0.39 | -0.01 -0.01 0.02 | 0.00 0.00 | -1.33 -1.34", "O7 | 0.10 -2.25 -3.06 | -0.01 0.02 0.04 | 0.00 0.00 | -1.34 -1.34", "O8 | -1.96 -0.58 -2.28 | -0.03 0.00 -0.02 | 0.00 0.00 | -1.34 -1.34", "O9 | 0.12 0.99 -2.92 | -0.01 0.02 -0.05 | 0.00 0.00 | -1.33 -1.34", "Ga1 | 3.15 2.41 1.98 | -0.23 0.00 0.00 | 0.00 0.00 | 2.02 2.04", "O10 | 4.93 2.44 2.66 | -0.09 0.01 0.01 | 0.00 0.00 | -1.35 -1.35"]}, "curves_in_HSE06": {"columns": "x | Q in u½Å | the cell's energy in eV above its own minimum, of Be_Ga–Zn_Ga(0) | of Be_Ga–Zn_Ga(-1). Brackets mark a point that the curve leaves out, as one charge's electrons are changing their state there or before it, and a dash one that wasn't obtained.", "points": ["-0.30 | -1.53 | 2.669 | (6.116)", "-0.24 | -1.22 | 1.450 | (4.899)", "-0.17 | -0.86 | 0.620 | (4.070)", "-0.13 | -0.66 | 0.328 | (3.780)", "0.00 | 0.00 | 0.000 | (3.452)", "0.20 | 1.02 | 0.416 | 2.400", "0.40 | 2.05 | 1.151 | 1.168", "0.60 | 3.07 | 1.734 | 0.519", "0.80 | 4.10 | 1.936 | 0.165", "1.00 | 5.12 | 2.030 | 0.000", "1.20 | 6.16 | 2.330 | 0.260", "1.30 | 6.66 | 2.651 | 0.619", "1.44 | 7.36 | 3.385 | 1.433", "1.57 | 8.02 | (4.505) | 2.647"]}, "host_crystal": {"primitive_cell_Å": ["0.0000 3.0398 0.0000", "-1.3888 0.0000 5.6410", "6.1283 -1.5199 0.0022"], "supercell_matrix": [[-2, -2, -1], [-4, 1, 0], [1, -1, -2]], "nearest_image_Å": 12.6, "means_over_directions_in_r²SCAN": {"optical_permittivity": 3.78, "static_permittivity": 11.0, "mean_longitudinal_optical_phonon_meV": 80}, "masses_of_one_band_and_valley_in_HSE06": {"electron": {"density_of_states": 0.27, "harmonic_mean": 0.27}, "hole": {"density_of_states": 3.7, "harmonic_mean": 3.6}}}, "notes_on_the_results": {"notes_with_values_in_HSE06_unless_they_name_another_method": ["In r²SCAN the search's lowest Be_Ga–Zn_Ga(0) had a net spin of 2 μB, but that method's values here are at HSE06's spin.", "At the other charge's structure Be_Ga–Zn_Ga(0) has a lower electronic state than the one whose values are given: by 0.95 eV in HSE06 (net spin 2 μB), 1.40 eV in DD-r²SCAN (net spin 2 μB) and 1.43 eV in HISS (net spin 2 μB).", "When the lowest Be_Ga–Zn_Ga(0) was given an electron, a carrier stayed spread over the cell as it relaxed.", "In DD-r²SCAN the carrier changes its orbital on the defect between the minima. The curves keep to one orbital, so barriers beyond that change are less sure.", "In HISS an atom moves by over 0.6 Å, so one straight vibration describes the change only roughly.", "In r²SCAN a curve has a hump between the minima, so the straight line is a poor path, and its barriers, phonon energies and cross-sections may be far off."]}, "run_times": ["HSE06 relaxation and search for lower electronic states in our DFT code, 4 runs (170 atoms): 21 to 32 s each on one H100.", "HSE06 in our DFT code: both charges' relaxations, the points of both curves, and the searches for lower electronic states (170 atoms): 296 s on one H100.", "HSE06 relaxation of the perfect supercell, and band edges in the primitive cell, in our DFT code (170 atoms): 19 s on one H200.", "DD-r²SCAN in our DFT code: both charges' relaxations, the points of both curves, and the searches for lower electronic states (170 atoms): 389 s on one H100.", "DD-r²SCAN relaxation of the perfect supercell, and band edges in the primitive cell, in our DFT code (170 atoms): 17 s on one H200.", "HISS in our DFT code: both charges' relaxations, the points of both curves, and the searches for lower electronic states (170 atoms): 385 s on one H100.", "HISS relaxation of the perfect supercell, and band edges in the primitive cell, in our DFT code (170 atoms): 51 s on one H200.", "r²SCAN in our DFT code: both charges' relaxations, the points of both curves, and the searches for lower electronic states (170 atoms): 1,643 s on 32 vCPUs (AMD EPYC 9755).", "r²SCAN relaxation of the perfect supercell, and band edges in the primitive cell, in our DFT code (170 atoms): 20 s on 32 vCPUs (AMD EPYC)."]}